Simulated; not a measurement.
{"formula": "Nb8C3N2", "space_group": "C2/m", "property": "orbital make-up of the electronic states", "method": {"name": "r²SCAN, with Löwdin's projections of the states", "program": "our DFT code", "known_error": "In our tests on 61 crystals, our DFT code and VASP agreed within 0.05 eV on a centre and 1 point on a share nine times in ten, but another choice of orbitals often changes a share by 10 to 60% of itself, and typically moves a centre by 0.1 eV, or by 0.3 for an early metal's d and 0.7 for a metal's p."}, "notes": ["Our DFT code projects the states on free atoms' orbitals, made orthogonal by Löwdin's method, and our own script averages over energy, so counts and shares are approximate.", "A shell's centre is the mean energy of the middle 80% of its filled states, over all its element's atoms, and its marks are the means around their 10% and 90% points. Its count includes its share of the bonds, so a formally empty shell has one too.", "What a shell has below the lowest energy that is counted, as in the 2s bands of N, O and F, is left out, so its count can be short.", "Energies are from the Fermi level, and states are counted down to −12 eV. A shell may have gaps between its marks, so its centre is a mean and needn't be a level. Weight in a distant band can pull a mark far out, and the centre too.", "Densities of states are of both spins, and are converged to about 5%, except beside narrow peaks and in dips. Those at the Fermi level are averaged over about 0.1 eV, so beside a steep edge they take in its tail.", "The rest of the states lies in shells that aren't named, such as most elements' outer s, or in no orbital, as between the atoms. Most metals' empty p shells aren't projected on, so their neighbours' counts and shares take in part of that weight."], "values": {"filled_shells": {"Nb 4d": {"electrons_per_atom": 3.9, "centre_eV": -3.09, "lower_mark_eV": -6.9, "upper_mark_eV": -0.7}, "C 2p": {"electrons_per_atom": 3.2, "centre_eV": -4.45, "lower_mark_eV": -6.1, "upper_mark_eV": -2.5}, "N 2p": {"electrons_per_atom": 4.0, "centre_eV": -5.88, "lower_mark_eV": -6.9, "upper_mark_eV": -3.3}}, "states_at_the_fermi_level_per_eV_per_atom": 0.33, "mean_states_per_eV_per_atom_in_ranges_from_the_fermi_level": {"−1.5 to 0 eV": 0.47, "−0.3 to 0 eV": 0.36, "0 to 0.3 eV": 0.38, "0 to 1.5 eV": 0.49}, "shares_at_the_fermi_level_percent": {"Nb 4d": 86, "C 2p": 5, "N 2p": 4, "the rest": 5}, "states_at_the_fermi_level_per_eV_per_atom_of_its_element": {"Nb 4d": 0.47, "C 2p": 0.076, "N 2p": 0.089}}, "structure": {"cell": {"a": 10.001, "b": 6.207, "c": 5.451, "beta": 90.46}, "sites": [["Nb", "4i", 0.1255, 0, 0.3294], ["Nb", "4i", 0.3714, 0, 0.6545], ["Nb", "8j", 0.1251, 0.2458, 0.8377], ["C", "2a", 0, 0, 0], ["C", "4h", 0, 0.2493, 0.5], ["N", "4i", 0.2656, 0, 0.9974]], "relaxed_in": "r²SCAN", "starting_structure": "a calculated one from the Alexandria database"}, "ground_state": {"method": "r²SCAN", "program": "our DFT code", "energy_above_hull_meV_per_atom": 52, "magnetic_order": "none"}, "notes_on_the_results": {"notes": ["Within 1.5 eV of the Fermi level the density of states, per eV and atom and averaged over about 0.1 eV, is highest (0.58) at +1.35 eV. Within 1.5 eV of the Fermi level it is lowest (0.33) at the Fermi level."]}, "run_times": {"this_property": ["Our DFT code, r²SCAN single point with density of states (13 atoms, 7×7×7 k-mesh, 2,028-point k-mesh for the density of states): 72 s on 16 vCPUs (Intel Xeon)."]}}